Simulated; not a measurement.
{"formula": "Zr2FeSi", "space_group": "Amm2", "property": "altermagnetism and spin splitting", "method": {"name": "r²SCAN", "program": "dft", "known_error": "Its classing of a given order agreed with a second analysis for all 137 antiferromagnets in our tests, so it is as sure as the calculated order and structure."}, "notes": ["The remaining notes are on the crystal's structure and ground state.", "r²SCAN puts the magnetic metals Cr, Fe and Co too low in energy beside many of their compounds, so one that has been made can seem unstable, most of all where that element is among its competing phases.", "r²SCAN can give a metal moments that are too large, or that the real one lacks, and can choose the wrong order."], "values": {"is_altermagnet": false, "largest_spin_moment_within_a_sphere_μB": 2.19}, "structure": {"cell": {"a": 3.904, "b": 3.608, "c": 10.096}, "sites": [["Zr", "2a", 0, 0, 0], ["Zr", "2b", 0.5, 0, 0.2872], ["Fe", "2a", 0, 0, 0.7276], ["Si", "2b", 0.5, 0, 0.5745]], "relaxed_in": "r²SCAN", "starting_structure": "a calculated one from the Alexandria database"}, "ground_state": {"method": "r²SCAN", "program": "dft", "energy_above_hull_meV_per_atom": 136, "magnetic_order": "antiferromagnetic"}, "notes_on_the_results": {"notes": ["In the calculated order, spins are parallel out to 3.61 Å, and opposed in all of the Fe–Fe pairs at 3.90 Å and in all at 5.32 Å. The real crystal's pattern can be another.", "It isn't an altermagnet, since a translation takes one spin's atoms to the other's, which makes the two spins' bands the same at every k-point. None of the orders that were searched is one."]}}